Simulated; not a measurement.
{"formula": "YCo2Zn5", "space_group": "Immm", "property": "relaxed structure and formation energy", "method": {"name": "r²SCAN", "program": "dft", "known_error": "On magnetic metals in our tests, it missed measured formation enthalpies by 0.08 eV per atom and volumes by 2% on average. Its competing phases and elements may have used any of our builds. Put on one zero, their energies agreed within 0.13 meV per atom in nine of ten, but about one magnetic run in fifty ended in another state."}, "notes": ["A learned potential took the relaxation's first steps, and DFT finished it. No distortion of lower symmetry was looked for, except any that an order of spins or orbitals brings, so the crystal may be unstable against one.", "The hull is built from a list of measured and predicted phases of these elements, in the same method. Most of those were relaxed by a learned potential and then loosely by DFT, which in a few left the potential's cell as it was.", "In our tests the cohesive energies of 22 transition metals missed by 0.4 eV per atom on average, and a compound carries its elements' errors in proportion.", "The states at the Fermi level are averaged over about 0.1 eV.", "A label such as Zn1 counts that element's sites, in the structure's order.", "The formation energy is relative to hcp Y (ferromagnetic in r²SCAN, unlike the real metal; the moments lower that metal by about 40 meV per Y atom), ferromagnetic fcc Co (lower in r²SCAN than its usual form) and hcp Zn.", "Our list of phases has no other structure of this formula, so none was compared.", "r²SCAN puts the magnetic metals Cr, Fe and Co too low in energy beside many of their compounds, so one that has been made can seem unstable, most of all where that element is among its competing phases. In our tests, the formation energies of CoSb, Co₂P, Zr₂Co, HfCo₂, FeGe, FeSi and Cr₃Si lay about 0.1 to 0.2 eV per atom above measured ones, but those of Pt's alloys with Cr or Fe (CrPt₃, FePt, FePt₃ and Fe₃Pt) lay about as far below.", "r²SCAN can give a metal moments that are too large, or that the real one lacks, and can choose the wrong order."], "structure": {"cell": {"a": 3.695, "b": 7.263, "c": 9.379}, "sites": [["Y", "2a", 0, 0, 0], ["Co", "4j", 0.5, 0, 0.2433], ["Zn", "2d", 0.5, 0, 0.5], ["Zn", "8l", 0, 0.1879, 0.3468]], "relaxed_in": "r²SCAN", "before_relaxation": {"source": "a calculated one from the Alexandria database", "space_group": "Immm", "cell": {"a": 3.867, "b": 7.27, "c": 9.086}, "sites": [["Y", "2a", 0, 0, 0], ["Co", "4j", 0.5, 0, 0.2383], ["Zn", "2d", 0.5, 0, 0.5], ["Zn", "8l", 0, 0.1835, 0.3398]]}}, "values": {"formation_energy_eV_per_atom": -0.102, "energy_above_hull_meV_per_atom": 156, "cohesive_energy_eV_per_atom": 2.72, "band_gap_eV": 0.0, "states_at_fermi_level_per_eV_per_atom": 0.4, "unenhanced_sommerfeld_coefficient_mJ_per_K2_per_mol_of_atoms": 0.94, "density_g_per_cm3": 7.04, "volume_Å3_per_atom": 15.73, "magnetic_order": "antiferromagnetic", "kind_of_order_is_decided_in_this_method": true, "net_moment_μB_per_formula_unit": 0.0, "dimensions_of_bonding": 3, "is_polar": false, "nearest_neighbours_Å": {"Co–Zn": 2.41, "Y–Co": 2.94}, "neighbours": {"Y": "4 Co at 2.94 Å, 14 Zn (8 at 3.26, 4 at 3.53 and 2 at 3.63 Å) and 2 Y at 3.70 Å", "Co": "7 Zn (1 at 2.41, 2 at 2.42 and 4 at 2.49 Å) and 2 Y at 2.94 Å", "Zn1": "2 Co at 2.41 Å (180° apart) and 8 Zn at 2.71 Å", "Zn2": "3 Co (1 at 2.42 and 2 at 2.49 Å), 6 Zn at 2.71 to 2.87 Å and 2 Y at 3.26 Å"}, "shortest_distances_of_other_pairs_Å": {"Co–Co": 3.7}, "lowest_mixture_of_other_formulas": [{"formula": "YZn5", "space_group": "P6/mmm", "share_of_atoms": 0.75, "formation_energy_eV_per_atom": -0.345, "structure_is_from": "the Materials Project"}, {"formula": "Co", "share_of_atoms": 0.25}], "energy_above_that_mixture_meV_per_atom": 156}, "run_times": {"relaxation_and_ground_state": ["The learned potential PET-OMat, first guess at the structure, which DFT may not use (8 atoms): 10 s on 4 vCPUs (AMD EPYC).", "r²SCAN single point, 6 runs (8 atoms): from 12 s (288 k-points, light settings) to 27 s (288 k-points, spin-polarised, light settings) on 4 vCPUs (Intel Xeon), summing to 1.9 min.", "r²SCAN single point, 11 runs (spin-polarised): from 9 s (16 atoms, 160 k-points, light settings) to 30 s (8 atoms, 864 k-points) on 16 vCPUs, summing to 3.5 min.", "r²SCAN relaxation, 2 runs (8 atoms, 288 k-points, spin-polarised): 20 s (6 steps) and 25 s (5 steps) on 16 vCPUs (Intel Xeon).", "r²SCAN single point with band energies (8 atoms, 864 k-points, bands at 286 k-points, spin-polarised): 28 s on 16 vCPUs (AMD EPYC).", "Together these used 84 vCPU-minutes."]}}